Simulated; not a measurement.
{"formula": "C14H8N4S2", "space_group": "P2_1/c", "property": "orbital make-up of the electronic states", "method": {"name": "r²SCAN+rVV10, with Löwdin's projections of the states", "program": "our DFT code", "known_error": "In our tests on 61 crystals, our DFT code and VASP agreed within 0.05 eV on a centre and 1 point on a share nine times in ten, but another choice of orbitals often changes a share by 10 to 60% of itself, and typically moves a centre by 0.1 eV, or by 0.3 for an early metal's d and 0.7 for a metal's p."}, "notes": ["Our DFT code projects the states on free atoms' orbitals, made orthogonal by Löwdin's method, and our own script averages over energy, so counts and shares are approximate.", "A shell's centre is the mean energy of the middle 80% of its filled states, over all its element's atoms, and its marks are the means around their 10% and 90% points. Its count includes its share of the bonds, so a formally empty shell has one too.", "What a shell has below the lowest energy that is counted, as in the 2s bands of N, O and F, is left out, so its count can be short.", "Energies are from the valence-band top, and states are counted down to −12 eV. A shell may have gaps between its marks, so its centre is a mean and needn't be a level. Weight in a distant band can pull a mark far out, and the centre too.", "The shares of the highest filled and the lowest empty state are means over any states that are degenerate with them. Those within 0.3 eV can differ, since a flatter band nearby can outweigh that state.", "The rest of the states lies in shells that aren't named, such as most elements' outer s, or in no orbital, as between the atoms."], "caution": "The crystal's structure or ground state is in some doubt; see the notes after the results.", "structure": {"cell": {"a": 4.328, "b": 10.899, "c": 12.965, "beta": 105.19}, "sites": [["C", "4e", 0.0356, 0.0614, 0.0136], ["C", "4e", 0.1365, 0.5462, 0.2047], ["C", "4e", 0.1426, 0.3344, 0.2431], ["C", "4e", 0.2342, 0.583, 0.8949], ["C", "4e", 0.2846, 0.0508, 0.7703], ["C", "4e", 0.3051, 0.0784, 0.1002], ["C", "4e", 0.4385, 0.5322, 0.6405], ["H", "4e", 0.2301, 0.6388, 0.2191], ["H", "4e", 0.2379, 0.2466, 0.7898], ["H", "4e", 0.4078, 0.1663, 0.1293], ["H", "4e", 0.4444, 0.5965, 0.9616], ["N", "4e", 0.1132, 0.6824, 0.8388], ["N", "4e", 0.121, 0.0312, 0.3767], ["S", "4e", 0.2339, 0.6572, 0.5693]], "relaxed_in": "r²SCAN+rVV10", "starting_structure": "a measured one from the Crystallography Open Database"}, "values": {"filled_shells": {"C 2p": {"electrons_per_atom": 2.5, "centre_eV": -5.8, "lower_mark_eV": -9.5, "upper_mark_eV": -1.8}, "H 1s": {"electrons_per_atom": 0.6, "centre_eV": -6.77, "lower_mark_eV": -9.4, "upper_mark_eV": -3.9}, "N 2p": {"electrons_per_atom": 3.3, "centre_eV": -4.19, "lower_mark_eV": -8.7, "upper_mark_eV": -1.4}, "S 3p": {"electrons_per_atom": 3.8, "centre_eV": -4.1, "lower_mark_eV": -8.0, "upper_mark_eV": -1.1}}, "shares_within_0.3_eV_of_the_valence_band_top_percent": {"C 2p": 98, "N 2p": 1, "the rest": 1}, "shares_within_0.3_eV_of_the_conduction_band_bottom_percent": {"C 2p": 83, "S 3p": 10, "N 2p": 4, "the rest": 3}, "shares_of_the_highest_filled_state_percent": {"C 2p": 98, "the rest": 1}, "shares_of_the_lowest_empty_state_percent": {"C 2p": 81, "S 3p": 10, "N 2p": 4, "the rest": 4}}, "ground_state": {"method": "r²SCAN+rVV10", "program": "our DFT code", "energy_above_hull_meV_per_atom": 262, "magnetic_order": "none"}, "notes_on_the_results": {"notes": ["The remaining notes are on the crystal's structure and ground state.", "In our tests on crystals of molecules, so narrow a gap in r²SCAN+rVV10 was typically 25 to 40% narrower than HSE06's, which may itself be too narrow."]}, "run_times": {"this_property": ["Our DFT code, r²SCAN+rVV10 single point with density of states (56 atoms, 54 k-points, 325-point k-mesh for the density of states): 57 s on 16 vCPUs (AMD EPYC)."]}}